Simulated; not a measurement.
{"formula": "Sc4FeCo", "space_group": "P4/mmm", "property": "magnetic ground state among collinear orders", "method": {"name": "r²SCAN", "program": "dft", "known_error": "On metals of V to Ni other than oxides and halides in our tests, it told rightly whether a magnet has a net moment or is an antiferromagnet in 82 of 96, made strong magnets' net moments 14% too large on average, and gave moments to 13 of 22 that have no magnetic order. Its competing phases and elements may have used any of our builds. Put on one zero, their energies agreed within 0.13 meV per atom in nine of ten, but about one magnetic run in fifty ended in another state."}, "notes": ["The moments are spins alone, and a site's is that within a sphere whose radius is about 0.4 of its atom's shortest bond.", "A label such as Sc1 counts that element's sites, in the structure's order.", "The polarisation is averaged over about 0.1 eV.", "Moments that are too large can reverse the polarisation's sign, as they do in iron.", "r²SCAN puts the magnetic metals Cr, Fe and Co too low in energy beside many of their compounds, so one that has been made can seem unstable, most of all where that element is among its competing phases.", "In our tests r²SCAN made most magnetic metals' net moments too large, a few by over half. A weak moment can be several times too large, and even a large one may not be real."], "caution": "Some of these results are doubtful; see the notes after them.", "structure": {"cell": {"a": 3.194, "c": 11.423}, "sites": [["Sc", "2g", 0, 0, 0.3677], ["Sc", "2h", 0.5, 0.5, 0.1347], ["Fe", "1a", 0, 0, 0], ["Co", "1d", 0.5, 0.5, 0.5]], "relaxed_in": "r²SCAN", "starting_structure": "a calculated one from the Alexandria database"}, "values": {"magnetic_order": "ferromagnetic", "kind_of_order_is_decided_in_this_method": true, "net_moment_μB_per_formula_unit": 1.79, "magnetisation_T": 0.18, "site_moments_μB": {"Sc1": -0.15, "Sc2": -0.3, "Fe": 2.18, "Co": 1.4}, "spin_polarisation_at_fermi_level_percent": 25, "list_of_orders": [{"order": "parallel spins", "energy_meV_per_magnetic_atom": 0}, {"order": "spins opposed in none of the Fe–Fe pairs at 3.19 Å, none of the Co–Co pairs at 3.19 Å and half of the Co–Fe pairs at 6.14 Å", "energy_meV_per_magnetic_atom": 40}, {"order": "spins opposed in all of the Fe–Fe pairs at 3.19 Å, none of the Co–Co pairs at 3.19 Å and half of the Co–Fe pairs at 6.14 Å (1.0 μB on Fe)", "energy_meV_per_magnetic_atom": 57}, {"order": "Co opposed to Fe (spins opposed in none of the Fe–Fe pairs at 3.19 Å, none of the Co–Co pairs at 3.19 Å and all of the Co–Fe pairs at 6.14 Å)", "energy_meV_per_magnetic_atom": 66}]}, "ground_state": {"method": "r²SCAN", "program": "dft", "energy_above_hull_meV_per_atom": 45}, "notes_on_the_results": {"notes": ["By their coarse meshes of k-points, the list's energies can be several meV off.", "The opposed moments on Sc are too small to count in the order's name, and over 0.5 μB they would make it ferrimagnetic.", "This is the lowest state found from 14 collinear starts. The list's distances and energies, per Fe or Co atom, are from rougher runs with fewer k-points, on the structure relaxed from parallel spins. With the two compared states relaxed and with the full k-points, the best other state of short period lies 38 meV per Fe or Co atom higher. An order that turns over less often, as with two layers up and two down, or unevenly, as with one spin in four, lies closer to parallel spins, at +26 meV per Fe or Co atom with the full k-points, but isn't counted as the best other state. The list leaves out further states, from +97 up."]}}